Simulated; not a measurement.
{"formula": "Ti6VSb2", "space_group": "P-62m", "property": "orbital make-up of the electronic states", "method": {"name": "r²SCAN, with Löwdin's projections of the states", "program": "our DFT code", "known_error": "In our tests on 61 crystals, our DFT code and VASP agreed within 0.05 eV on a centre and 1 point on a share nine times in ten, but another choice of orbitals often changes a share by 10 to 60% of itself, and typically moves a centre by 0.1 eV, or by 0.3 for an early metal's d and 0.7 for a metal's p."}, "notes": ["Our DFT code projects the states on free atoms' orbitals, made orthogonal by Löwdin's method, and our own script averages over energy, so counts and shares are approximate.", "A shell's centre is the mean energy of the middle 80% of its filled states, over all its element's atoms, and its marks are the means around their 10% and 90% points. Its count includes its share of the bonds, so a formally empty shell has one too.", "Energies are from the Fermi level, and states are counted down to −17 eV. A shell may have gaps between its marks, so its centre is a mean and needn't be a level. Weight in a distant band can pull a mark far out, and the centre too.", "Densities of states are of both spins, and are converged to about 5%, except beside narrow peaks and in dips. Those at the Fermi level are averaged over about 0.1 eV, so beside a steep edge they take in its tail.", "The rest of the states lies in shells that aren't named, such as most elements' outer s, or in no orbital, as between the atoms. Most metals' empty p shells aren't projected on, so their neighbours' counts and shares take in part of that weight.", "These states are calculated without spin–orbit coupling, which would split Sb 5p.", "The remaining notes are on the crystal's structure and ground state.", "r²SCAN can give a metal moments that are too large, or that the real one lacks, and can choose the wrong order."], "structure": {"cell": {"a": 7.303, "c": 3.505}, "sites": [["Ti", "3f", 0.3891, 0, 0], ["Ti", "3g", 0.7573, 0, 0.5], ["V", "1a", 0, 0, 0], ["Sb", "2d", "1/3", "2/3", 0.5]], "relaxed_in": "r²SCAN", "starting_structure": "a calculated one from the Alexandria database"}, "values": {"filled_shells": {"Ti 3d": {"electrons_per_atom": 3.0, "centre_eV": -1.49, "lower_mark_eV": -3.7, "upper_mark_eV": -0.3}, "V 3d": {"electrons_per_atom": 4.1, "centre_eV": -1.57, "lower_mark_eV": -2.3, "upper_mark_eV": -0.6}, "Sb 5s": {"electrons_per_atom": 1.5, "centre_eV": -10.49, "lower_mark_eV": -11.4, "upper_mark_eV": -7.4}, "Sb 5p": {"electrons_per_atom": 3.8, "centre_eV": -3.86, "lower_mark_eV": -5.5, "upper_mark_eV": -1.6}}, "states_at_the_fermi_level_per_eV_per_atom": 0.79, "mean_states_per_eV_per_atom_in_ranges_from_the_fermi_level": {"−1.5 to 0 eV": 0.96, "−0.3 to 0 eV": 0.69, "0 to 0.3 eV": 0.92, "0 to 1.5 eV": 1.23}, "shares_at_the_fermi_level_percent": {"Ti 3d": 80, "V 3d": 10, "Sb 5p": 3, "the rest": 7}, "states_at_the_fermi_level_per_eV_per_atom_of_its_element": {"Ti 3d": 0.95, "V 3d": 0.72, "Sb 5s": 0.006, "Sb 5p": 0.099}}, "ground_state": {"method": "r²SCAN", "program": "our DFT code", "energy_above_hull_meV_per_atom": 63, "magnetic_order": "antiferromagnetic"}, "notes_on_the_results": {"notes": ["Within 1.5 eV of the Fermi level the density of states, per eV and atom and averaged over about 0.1 eV, is highest (2.11) at +1.45 eV. Within 1.5 eV of the Fermi level it is lowest (0.67) at −0.10 eV."]}, "run_times": {"this_property": ["Our DFT code, r²SCAN single point with density of states (36 atoms, 108 k-points, 605-point k-mesh for the density of states, spin-polarised): 10 min on 16 vCPUs (AMD EPYC)."]}}